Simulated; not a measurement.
{"formula": "CoRu3Ga4", "space_group": "P4/mmm", "property": "Bader charges", "method": {"name": "r²SCAN, with Bader's analysis of the density", "program": "our DFT code", "known_error": "In our tests on over 100 crystals, our DFT code's and VASP's mean charges of an element differed by 0.01 e in the median, and by about 0.3 e at most, in perchlorates, where our DFT code's match a calculation with all the electrons."}, "notes": ["Sites are numbered by element in the order of the structure's list, and are given only where an element's atoms differ by 0.05 e or more.", "A Bader charge is not an oxidation state: in a salt it's usually smaller, and in an alloy it also counts how the atoms share the space.", "Our own script averages the atoms' charges, and gives any maximum of the density on a bond between two like atoms of a non-metal or metalloid to those atoms.", "Electrons between the atoms, as in an electride, count as an atom's unless the density has a maximum there.", "The remaining notes are on the crystal's structure and ground state.", "r²SCAN puts the magnetic metals Cr, Fe and Co too low in energy beside many of their compounds, so one that has been made can seem unstable, most of all where that element is among its competing phases.", "r²SCAN can give a metal moments that are too large, or that the real one lacks, and can choose the wrong order."], "caution": "The crystal's structure or ground state is in some doubt; see the notes after the results.", "values": {"mean_charges_e": {"Co": -0.24, "Ru": -0.59, "Ga": 0.5}, "charges_of_unlike_sites_e": {"Ga1": 0.44, "Ga2": 0.57}, "mean_basin_volumes_Å3": {"Co": 12.3, "Ru": 16.1, "Ga": 11.0}}, "structure": {"cell": {"a": 2.976, "c": 11.815}, "sites": [["Co", "1a", 0, 0, 0], ["Ru", "1b", 0, 0, 0.5], ["Ru", "2g", 0, 0, 0.2427], ["Ga", "2h", 0.5, 0.5, 0.1177], ["Ga", "2h", 0.5, 0.5, 0.372]], "relaxed_in": "r²SCAN", "starting_structure": "a calculated one from the Alexandria database"}, "ground_state": {"method": "r²SCAN", "program": "our DFT code", "energy_above_hull_meV_per_atom": 43, "magnetic_order": "antiferromagnetic"}, "notes_on_the_results": {"notes": ["The remaining notes are on the crystal's structure and ground state.", "In its magnetic order, a distortion strains the crystal by up to 0.5%, which is averaged out in the structure that is given."]}, "run_times": {"this_property": ["Our DFT code, r²SCAN single point with Bader charges (16 atoms, 432 k-points, spin-polarised): 98 s on 16 vCPUs (AMD EPYC)."]}}